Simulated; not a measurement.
{"formula": "LaY2Sn", "space_group": "Cmcm", "property": "relaxed structure and formation energy", "method": {"name": "r²SCAN", "program": "dft", "known_error": "On alloys and other crystals with few anions or none in our tests, it missed measured formation enthalpies by 0.05 eV per atom and volumes by 1.5% on average. Its competing phases and elements may have used any of our builds. Put on one zero, their energies agreed within 0.13 meV per atom in nine of ten, but about one magnetic run in fifty ended in another state."}, "notes": ["A learned potential took the relaxation's first steps, and DFT finished it. No distortion of lower symmetry was looked for, except any that an order of spins or orbitals brings, so the crystal may be unstable against one.", "The values with spin–orbit coupling rest on a further run, with no atom moved and the spins started along c. All the others leave it out.", "The hull is built from a list of measured and predicted phases of these elements, in the same method. Most of those were relaxed by a learned potential and then loosely by DFT, which in a few left the potential's cell as it was.", "In our tests the cohesive energies of 22 transition metals missed by 0.4 eV per atom on average, and a compound carries its elements' errors in proportion.", "The states at the Fermi level are averaged over about 0.1 eV.", "A label such as Y1 counts that element's sites, in the structure's order.", "The formation energy is relative to double hcp La, hcp Y (ferromagnetic in r²SCAN, unlike the real metal; the moments lower that metal by about 40 meV per Y atom) and grey Sn.", "Our list of phases has no other structure of this formula, so none was compared.", "r²SCAN puts grey tin, the reference for Sn, about 0.1 eV per atom too far below white tin, the metal (against the real difference in Mehl et al., arXiv:2010.07168). So a metal's formation energy can be about 0.1 eV too high for each Sn atom, as our fit to measured intermetallics also finds, with a wide scatter. That changes its energy above the hull only where elemental Sn is a competing phase.", "r²SCAN can give a metal moments that are too large, or that the real one lacks, and can choose the wrong order."], "structure": {"cell": {"a": 4.724, "b": 23.015, "c": 4.821}, "sites": [["La", "4c", 0, 0.1955, 0.25], ["Y", "4c", 0, 0.5657, 0.25], ["Y", "4c", 0, 0.9412, 0.25], ["Sn", "4c", 0, 0.3416, 0.25]], "relaxed_in": "r²SCAN", "before_relaxation": {"source": "a calculated one from the Alexandria database", "space_group": "Cmcm", "cell": {"a": 4.722, "b": 22.815, "c": 4.817}, "sites": [["La", "4c", 0, 0.1942, 0.25], ["Y", "4c", 0, 0.5645, 0.25], ["Y", "4c", 0, 0.9427, 0.25], ["Sn", "4c", 0, 0.3404, 0.25]]}}, "values": {"formation_energy_eV_per_atom": -0.53, "energy_above_hull_meV_per_atom": 49, "cohesive_energy_eV_per_atom": 4.39, "band_gap_eV": 0.0, "states_at_fermi_level_per_eV_per_atom": 0.8, "unenhanced_sommerfeld_coefficient_mJ_per_K2_per_mol_of_atoms": 1.88, "density_g_per_cm3": 5.52, "volume_Å3_per_atom": 32.76, "magnetic_order": "ferromagnetic", "kind_of_order_is_decided_in_this_method": true, "net_moment_μB_per_formula_unit": 0.99, "formation_energy_with_spin_orbit_eV_per_atom": -0.532, "band_gap_with_spin_orbit_eV": 0.0, "states_at_fermi_level_with_spin_orbit_per_eV_per_atom": 0.8, "dimensions_of_bonding": 3, "is_polar": false, "nearest_neighbours_Å": {"Y–Sn": 3.22, "La–Sn": 3.36}, "neighbours": {"La": "5 Sn (1 at 3.36 and 4 at 3.48 Å), 4 Y (2 at 3.81 and 2 at 3.96 Å) and 4 La at 4.20 Å", "Y1": "2 Sn at 3.22 Å, 8 Y (4 at 3.38, 2 at 3.71 and 2 at 3.87 Å) and 2 La at 3.81 Å", "Y2": "2 Sn at 3.29 Å, 8 Y (4 at 3.38, 2 at 3.62 and 2 at 3.71 Å) and 2 La at 3.96 Å", "Sn": "4 Y (2 at 3.22 and 2 at 3.29 Å) and 5 La (1 at 3.36 and 4 at 3.48 Å)"}, "lowest_mixture_of_other_formulas": [{"formula": "LaYSn", "space_group": "I4/mmm", "share_of_atoms": 0.75, "formation_energy_eV_per_atom": -0.771, "structure_is_from": "Alexandria"}, {"formula": "Y", "share_of_atoms": 0.25}], "energy_above_that_mixture_meV_per_atom": 49}, "run_times": {"relaxation_and_ground_state": ["The learned potential PET-MAD, first guess at the structure, which DFT may not use (8 atoms): 13 s on 4 vCPUs (AMD EPYC).", "r²SCAN single point, 5 runs (8 atoms): from 14 s (160 k-points, light settings) to 80 s (160 k-points, spin-polarised, light settings) on 4 vCPUs (AMD EPYC), summing to 2.7 min.", "r²SCAN single point, 11 runs (spin-polarised): from 16 s (8 atoms, 400 k-points) to 3.0 min (32 atoms, 48 k-points, light settings) on 16 vCPUs, summing to 11 min.", "r²SCAN relaxation (8 atoms, 144 k-points, spin-polarised, 5 steps): 17 s on 16 vCPUs (AMD EPYC).", "r²SCAN single point with band energies (16 atoms, 200 k-points, bands at 140 k-points, spin-polarised): 2.3 min on 16 vCPUs (AMD EPYC).", "r²SCAN single point with density of states (16 atoms, 48 k-points, 384-point k-mesh for the density of states, spin-polarised): 47 s on 16 vCPUs (AMD EPYC).", "r²SCAN+SOC single point with density of states (16 atoms, 48 k-points, 384-point k-mesh for the density of states): 3.5 min on 16 vCPUs (AMD EPYC).", "Together these used 5.0 vCPU-hours."]}}